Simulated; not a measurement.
{"formula": "MnO", "space_group": "Fm-3m", "property": "the electronic and static permittivities, Born charges and optical vibrations at Γ", "method": {"name": "the dielectric response, starting from the crystal as relaxed in PBE+U (U = 3.9 eV on Mn)", "program": "our DFT code", "run_in": "PBE+U", "as_run": ["Our DFT code calculated the response to a field and the vibrations at Γ by perturbation theory in PBE+U, for the relaxed crystal, in its magnetic order and averaged over that order's domains."], "by_quantity": ["birefringence: PBE+U, of the electrons alone, at long wavelengths; in size", "refractive index: PBE+U, of the electrons alone, at long wavelengths"], "in_general": "Perturbation theory gives the electronic permittivity and, except in most magnets, the Born charges. Where it can't take the ground state's functional, another stands in. Harmonic vibrations give the ions' part. Against measurements, r²SCAN's electronic permittivity was typically 5% off (HSE06's 2%), at worst 31% high or 66% low, and the top frequency 3%. Across 120 crystals, r²SCAN's static permittivity was typically 4% off below 20, and 21% above. Our DFT code gives the electrons' response and force constants. A repeat uses VASP. Our own scripts take slopes where runs give only forces or Berry phases, impose symmetry and sum rules, find the modes, and apply Gonze and Lee's formulas."}, "notes": ["Our DFT code calculated the response to a field and the vibrations at Γ by perturbation theory in PBE+U, for the relaxed crystal, in its magnetic order and averaged over that order's domains."], "values": {"electronic_permittivity": 5.11, "static_permittivity": 24.2, "refractive_index": 2.261, "birefringence": 0, "lowest_optical_vibration_at_Γ_in_cm⁻¹": 230, "highest_vibration_at_Γ_without_the_longitudinal_shift_in_cm⁻¹": 230, "highest_vibration_at_Γ_with_the_longitudinal_shift_in_cm⁻¹": 500}, "structure": {"cell": {"a": 4.51}, "sites": [["Mn", "4a", 0, 0, 0], ["O", "4b", 0.5, 0.5, 0.5]], "relaxed_in": "PBE+U (U = 3.9 eV on Mn)", "starting_structure": "a measured one from the Crystallography Open Database"}, "notes_on_the_results": {"notes": ["Electronic permittivity ε∞, with the ions held: 5.11. Well below the gap and above the vibrations, the mean gives a refractive index of 2.261.", "Born charges in e, as means over directions: Mn +2.41, O −2.41.", "Static permittivity, with the ions free and the cell held: 24.2. The ions' part comes from the vibration at 230 cm⁻¹, whose kinetic energy is 77% O and 23% Mn.", "Optical vibrations at Γ, without the longitudinal shift, in cm⁻¹: 230* (×3). Those marked * are infrared-active. With the field that a long polar wave brings, the highest frequency in any direction is 500 cm⁻¹."]}, "run_times": {"this_calculation": ["Our DFT code, PBE+U DFPT Γ-point phonons, permittivity and Born charges with their ground state (4 atoms, 338 k-points, 2,704-point k-mesh for the field's response in a reduced basis, spin-polarised): 2.0 min on 16 vCPUs (Intel Xeon)."]}}